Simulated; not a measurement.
{"material": "P6₃/mmc CuS(0001) on Pnma NiSi(011)", "family": "joints between two conductors", "design": {"substrate": "NiSi", "film": "CuS", "fit": 1}, "method": "One abrupt interface between two stoichiometric slabs in vacuum, at 0 K, with the film strained to the substrate. Indices are on the axes of each space group's standard setting. Each crystal was relaxed beforehand in r²SCAN+rVV10 in VASP. The learned potential PET-MAD ranked its faces and endings, and with D3 chose the arrangement, and but for magnetic metals and some other magnets set the film's thinning and inner displacements and each slab's far face, which DFT holds as they are. r²SCAN+rVV10 in our DFT code (PAW, 480 eV, dipole correction) relaxed up to 6 Å on each side of the interface, and the same atoms of each slab alone, for up to three pairs of endings. The values are those of the pair whose joined cell has the lowest energy in that DFT, once their unlike far faces are allowed for. The joined cells have the same atoms, and what one far face costs more than another is taken from single points of the same method, on slabs as wide as one repeat of the ending, which have those far faces, as the potential relaxed them, under the same top.", "check_against_measurements": {"summary": "The works were compared with published values for 30 pairs. The 6 pairs of solid elements, whose values rest on estimated surface energies, were 0.27 J/m² off (root mean square), but the 24 of a metal on a carbide, nitride or boride, mostly measured as liquid drops and then raised by 28% (the median by which the solid metals' calculated surface energies exceed their liquids' measured surface tensions), were 1.3 J/m² too high on average, and their differences hardly beat predicting none (1.15 against 1.26 J/m²). The work functions of 41 faces, nearly all of elements, were 0.31 eV off, and 0.11 eV too low on average. Works between other compounds, and the distance, are unchecked. About a fifth of the library was added after this comparison: most of its magnets, ordered alloys and semimetals, every crystal of over 24 atoms, and those with Pr, Nd or a noble gas.", "properties": {"work of separation": {"bar": "missed, with an error in a change of 1.18 J/m², against a bar of 0.45 and 1.44 for predicting no change", "least_change_taken_as_resolved": "1.45 J/m²"}, "contact potential": {"bar": "missed, with an error in a change of 0.41 eV, against a bar of 0.30 and 0.82 for predicting no change", "least_change_taken_as_resolved": "0.45 eV"}}}, "warnings": ["Nothing tests how far the two crystals would react in time, or whether this interface could be grown. Other faces, endings or oxygen contents can give very different values."], "caution": "Some of these results are doubtful; see the notes after them.", "substrate": {"formula": "NiSi", "space_group": "Pnma", "lattice_lengths_A": [5.109, 3.329, 5.567], "face": "(011)", "cells_in_the_ending": 1, "outer_planes_before_relaxing": "Si₂, Ni₂ at 0.8 Å, Ni₂ at 1.1 Å, Si₂ at 1.9 Å", "on_the_relaxed_bare_face": "each element's outermost atom lies at a depth of 0.0 Å for Si and 0.8 Å for Ni", "bare_work_function_eV": 4.76}, "film": {"formula": "CuS", "space_group": "P6_3/mmc", "lattice_lengths_A": [3.755, 3.755, 16.253], "face": "(0001)", "cells_in_the_ending": 1, "outer_planes_before_relaxing": "CuS, Cu at 2.3 Å", "on_the_relaxed_bare_face": "each element's outermost atom lies at a depth of 0.0 Å for S and 0.0 Å for Cu", "note": "The lattice lengths are the unstrained crystal's, and the bare levels the strained film's.", "bare_work_function_eV": 5.68}, "fit": "8 cells of CuS(0001) on 3 of NiSi(011), with [1-100] along [01-1], in 99.4 Å² and 216 atoms; the film is strained by +2.0% and −0.3% in the plane and −0.3% along its normal", "values": {"work_of_separation_J_per_m2": 1.62, "shortest_distance_across_A": 2.2, "contact_potential_eV": 0.92}, "standard_errors": {}, "definitions": {"work_of_separation_J_per_m2": "The energy to part the interface into two relaxed slabs, with the film still strained.", "shortest_distance_across_A": "The shortest distance between an atom of the substrate and one of the film.", "contact_potential_eV": "The film's work function less the substrate's, on the bare faces that join."}, "search": ["the learned potential PET-MAD, with D3's dispersion, relaxed 32 placings of 2 pairs of endings, and has a work of separation of 1.92 J/m² for this one", "NiSi ends, before relaxing and in one cell of its face, in Si₂, Ni₂ at 0.8 Å, Ni₂ at 1.1 Å, Si₂ at 1.9 Å", "CuS ends, before relaxing and in one cell of its face, in CuS, Cu at 2.3 Å"], "other_endings": ["in the same DFT with CuS ending in Cu, S at 0.7 Å, S at 2.8 Å, which ranks 0.52 J/m² behind: contact potential −0.96 eV and work of separation 1.63 J/m², with a bare work function of 3.80 eV for CuS and S–Si nearest across (its joined cell's furthest atom, of S, moved 0.52 Å)"], "bonding": "shortest distance across 2.20 Å (S–Si, the film's atom first); contacts within 1.17 times their covalent radii and 0.7 Å of both atoms' shortest: S–Si 6.0 per nm² at 2.20–2.29 Å, Cu–Si 10.1 per nm² at 2.41–2.71 Å, Cu–Ni 12.1 per nm² at 2.50–2.79 Å", "structure": {"cell_A": [[0.0, 6.486, 0.0], [-15.327, 0.0, 0.0], [0.0, 0.0, 43.2]], "symbols": "Si Si Ni Ni Ni Ni Si Si Si Si Ni Ni Ni Ni Si Si Si Si Ni Ni Ni Ni Si Si Si Si Ni Ni Ni Ni Si Si Si Si Ni Ni Ni Ni Si Si Si Si Ni Ni Ni Ni Si Si Si Si Ni Ni Ni Ni Si Si Si Si Ni Ni Ni Ni Si Si Si Si Ni Ni Ni Ni Si Si Si Si Ni Ni Ni Ni Si Si Si Si Ni Ni Ni Ni Si Si Si Si Ni Ni Ni Ni Si Si Si Si Ni Ni Ni Ni Si Si Si Si Ni Ni Ni Ni Si Si Si Si Ni Ni Ni Ni Si Si Cu S S Cu Cu S Cu S S Cu Cu S Cu S S Cu Cu S Cu S S Cu Cu S Cu S S Cu Cu S Cu S S Cu Cu S Cu S S Cu Cu S Cu S S Cu Cu S Cu S S Cu Cu S Cu S S Cu Cu S Cu S S Cu Cu S Cu S S Cu Cu S Cu S S Cu Cu S Cu S S Cu Cu S Cu S S Cu Cu S Cu S S Cu Cu S", "substrate_atoms": 120, "positions_from_the_learned_potential_A": [[-8.54, 4.68, 7.42], [-9.34, 1.44, 7.42], [-7.66, 0.14, 8.15], [-5.11, 3.39, 8.15], [-7.73, 2.76, 8.39], [-10.15, 6.0, 8.39], [-6.73, 4.69, 9.07], [-6.04, 1.45, 9.07], [-8.6, 6.16, 10.13], [-9.28, 2.92, 10.13], [-7.61, 1.61, 10.87], [-5.16, 4.85, 10.87], [-7.69, 4.28, 11.2], [-10.19, 1.04, 11.19], [-6.74, 6.21, 11.97], [-6.03, 2.97, 11.98], [-8.58, 1.33, 12.92], [-9.3, 4.57, 12.92], [-7.62, 3.28, 13.69], [-5.15, 0.03, 13.69], [-7.7, 5.93, 14.04], [-10.18, 2.69, 14.04], [-6.75, 1.39, 14.82], [-6.02, 4.64, 14.82], [-8.59, 3.0, 15.77], [-9.31, 6.24, 15.77], [-7.65, 4.93, 16.57], [-5.15, 1.7, 16.54], [-7.72, 1.1, 16.85], [-10.18, 4.35, 16.88], [-6.77, 3.03, 17.62], [-6.05, 6.29, 17.57], [-8.6, 4.55, 18.69], [-9.26, 1.32, 18.67], [-7.55, 0.0, 19.35], [-5.18, 3.25, 19.27], [-7.66, 2.62, 19.67], [-10.18, 5.9, 19.65], [-6.7, 4.59, 20.39], [-5.89, 1.36, 20.39], [-3.43, 4.68, 7.42], [-4.23, 1.44, 7.42], [-2.55, 0.14, 8.15], [-0.0, 3.39, 8.15], [-2.62, 2.76, 8.39], [-5.04, 6.0, 8.39], [-1.62, 4.69, 9.07], [-0.93, 1.45, 9.07], [-3.49, 6.16, 10.13], [-4.17, 2.92, 10.13], [-2.5, 1.61, 10.87], [-0.05, 4.85, 10.87], [-2.58, 4.28, 11.2], [-5.08, 1.04, 11.19], [-1.63, 6.21, 11.97], [-0.92, 2.97, 11.98], [-3.47, 1.33, 12.92], [-4.19, 4.57, 12.92], [-2.51, 3.28, 13.69], [-0.04, 0.03, 13.69], [-2.6, 5.93, 14.04], [-5.07, 2.69, 14.04], [-1.64, 1.39, 14.82], [-0.91, 4.64, 14.82], [-3.48, 3.01, 15.76], [-4.19, 6.25, 15.76], [-2.52, 4.94, 16.54], [-0.01, 1.68, 16.57], [-2.58, 1.12, 16.87], [-5.08, 4.36, 16.86], [-1.61, 3.05, 17.57], [-0.89, 6.27, 17.61], [-3.48, 4.53, 18.6], [-4.19, 1.29, 18.6], [-2.48, 0.0, 19.27], [-0.11, 3.25, 19.36], [-2.6, 2.61, 19.53], [-5.06, 5.85, 19.53], [-1.77, 4.61, 20.38], [-0.96, 1.34, 20.38], [-13.65, 4.68, 7.42], [-14.45, 1.44, 7.42], [-12.77, 0.14, 8.15], [-10.22, 3.39, 8.15], [-12.84, 2.76, 8.39], [-15.26, 6.0, 8.39], [-11.84, 4.69, 9.07], [-11.15, 1.45, 9.07], [-13.71, 6.16, 10.13], [-14.39, 2.92, 10.13], [-12.72, 1.61, 10.87], [-10.27, 4.85, 10.87], [-12.8, 4.28, 11.2], [-15.3, 1.04, 11.19], [-11.85, 6.21, 11.97], [-11.14, 2.97, 11.98], [-13.69, 1.33, 12.92], [-14.41, 4.57, 12.92], [-12.73, 3.28, 13.69], [-10.26, 0.03, 13.69], [-12.81, 5.93, 14.04], [-15.29, 2.69, 14.04], [-11.86, 1.39, 14.82], [-11.13, 4.64, 14.82], [-13.68, 2.99, 15.77], [-14.4, 6.24, 15.77], [-12.74, 4.93, 16.58], [-10.25, 1.69, 16.59], [-12.81, 1.11, 16.88], [-15.27, 4.35, 16.85], [-11.86, 3.04, 17.64], [-11.13, 6.28, 17.64], [-13.73, 4.56, 18.67], [-14.38, 1.31, 18.68], [-12.68, 6.48, 19.35], [-10.31, 3.24, 19.35], [-12.81, 2.66, 19.65], [-0.0, 5.86, 19.66], [-11.85, 4.6, 20.48], [-11.14, 1.36, 20.47], [-10.54, 4.78, 35.78], [-10.54, 2.59, 35.61], [-10.54, 2.59, 33.42], [-12.46, 3.65, 32.75], [-10.51, 4.71, 30.44], [-12.43, 3.65, 30.44], [-12.43, 3.64, 28.12], [-10.51, 2.58, 27.44], [-10.49, 2.59, 25.34], [-10.55, 4.77, 24.74], [-13.31, 3.48, 22.02], [-10.71, 4.85, 22.43], [-14.37, 4.78, 35.78], [-14.37, 2.59, 35.61], [-14.37, 2.59, 33.42], [-0.96, 3.65, 32.75], [-14.34, 4.71, 30.44], [-0.93, 3.65, 30.44], [-0.93, 3.64, 28.12], [-14.34, 2.58, 27.44], [-14.32, 2.59, 25.32], [-14.34, 4.76, 24.61], [-0.79, 3.92, 22.48], [-14.41, 5.29, 22.4], [-12.46, 1.54, 35.78], [-12.46, 5.84, 35.61], [-12.45, 5.84, 33.42], [-14.37, 0.41, 32.75], [-12.43, 1.47, 30.44], [-14.34, 0.41, 30.44], [-14.34, 0.4, 28.12], [-12.43, 5.82, 27.44], [-12.45, 5.83, 25.33], [-12.39, 1.53, 24.74], [-14.11, 0.86, 21.35], [-12.26, 1.61, 22.43], [-2.88, 4.78, 35.78], [-2.88, 2.59, 35.61], [-2.87, 2.59, 33.42], [-4.79, 3.65, 32.75], [-2.85, 4.71, 30.44], [-4.76, 3.65, 30.44], [-4.76, 3.64, 28.12], [-2.85, 2.58, 27.44], [-2.88, 2.55, 25.31], [-2.81, 4.72, 24.66], [-4.74, 4.07, 21.65], [-2.84, 5.07, 22.34], [-0.96, 1.54, 35.78], [-0.96, 5.84, 35.61], [-0.96, 5.84, 33.42], [-2.88, 0.41, 32.75], [-0.93, 1.47, 30.44], [-2.85, 0.41, 30.44], [-2.85, 0.4, 28.12], [-0.93, 5.82, 27.44], [-0.93, 5.81, 25.34], [-0.93, 1.51, 24.84], [-2.91, 0.81, 21.64], [-0.84, 1.69, 22.55], [-6.71, 4.78, 35.78], [-6.71, 2.59, 35.61], [-6.71, 2.59, 33.42], [-8.62, 3.65, 32.75], [-6.68, 4.71, 30.44], [-8.59, 3.65, 30.44], [-8.59, 3.64, 28.12], [-6.68, 2.58, 27.44], [-6.69, 2.57, 25.34], [-6.68, 4.76, 24.84], [-8.88, 4.07, 21.36], [-6.81, 4.94, 22.55], [-4.79, 1.54, 35.78], [-4.79, 5.84, 35.61], [-4.79, 5.84, 33.42], [-6.71, 0.41, 32.75], [-4.76, 1.47, 30.44], [-6.68, 0.41, 30.44], [-6.68, 0.4, 28.12], [-4.76, 5.82, 27.44], [-4.74, 5.8, 25.31], [-4.81, 1.48, 24.66], [-6.81, 0.69, 22.54], [-4.8, 1.83, 22.33], [-8.63, 1.54, 35.78], [-8.62, 5.84, 35.61], [-8.62, 5.84, 33.42], [-10.54, 0.41, 32.75], [-8.59, 1.47, 30.44], [-10.51, 0.41, 30.44], [-10.51, 0.4, 28.12], [-8.59, 5.82, 27.44], [-8.62, 5.84, 25.32], [-8.6, 1.53, 24.61], [-9.67, 0.23, 22.01], [-8.55, 2.02, 22.39]], "relaxed_positions_A": [[-8.54, 4.68, 7.42], [-9.34, 1.44, 7.42], [-7.66, 0.14, 8.15], [-5.11, 3.39, 8.15], [-7.73, 2.76, 8.39], [-10.15, 6.0, 8.39], [-6.73, 4.69, 9.07], [-6.04, 1.45, 9.07], [-8.6, 6.16, 10.13], [-9.28, 2.92, 10.13], [-7.61, 1.61, 10.87], [-5.16, 4.85, 10.87], [-7.69, 4.28, 11.2], [-10.19, 1.04, 11.19], [-6.74, 6.21, 11.97], [-6.03, 2.97, 11.98], [-8.58, 1.33, 12.92], [-9.3, 4.57, 12.92], [-7.62, 3.28, 13.69], [-5.15, 0.03, 13.69], [-7.7, 5.93, 14.04], [-10.18, 2.69, 14.04], [-6.75, 1.39, 14.82], [-6.02, 4.64, 14.82], [-8.6, 3.01, 15.78], [-9.32, 6.26, 15.79], [-7.65, 4.95, 16.58], [-5.15, 1.7, 16.54], [-7.71, 1.12, 16.88], [-10.18, 4.37, 16.9], [-6.76, 3.06, 17.62], [-6.04, 6.29, 17.61], [-8.59, 4.59, 18.72], [-9.27, 1.34, 18.71], [-7.52, 0.04, 19.4], [-5.18, 3.28, 19.3], [-7.64, 2.66, 19.66], [-10.18, 5.92, 19.69], [-6.68, 4.62, 20.41], [-5.88, 1.4, 20.43], [-3.43, 4.68, 7.42], [-4.23, 1.44, 7.42], [-2.55, 0.14, 8.15], [-0.0, 3.39, 8.15], [-2.62, 2.76, 8.39], [-5.04, 6.0, 8.39], [-1.62, 4.69, 9.07], [-0.93, 1.45, 9.07], [-3.49, 6.16, 10.13], [-4.17, 2.92, 10.13], [-2.5, 1.61, 10.87], [-0.05, 4.85, 10.87], [-2.58, 4.28, 11.2], [-5.08, 1.04, 11.19], [-1.63, 6.21, 11.97], [-0.92, 2.97, 11.98], [-3.47, 1.33, 12.92], [-4.19, 4.57, 12.92], [-2.51, 3.28, 13.69], [-0.04, 0.03, 13.69], [-2.6, 5.93, 14.04], [-5.07, 2.69, 14.04], [-1.64, 1.39, 14.82], [-0.91, 4.64, 14.82], [-3.47, 3.01, 15.77], [-4.19, 6.25, 15.77], [-2.51, 4.94, 16.54], [-0.01, 1.71, 16.58], [-2.59, 1.12, 16.86], [-5.07, 4.36, 16.86], [-1.62, 3.05, 17.61], [-0.9, 6.3, 17.62], [-3.48, 4.57, 18.61], [-4.18, 1.33, 18.61], [-2.48, 0.03, 19.3], [-0.14, 3.29, 19.4], [-2.62, 2.66, 19.59], [-5.04, 5.9, 19.58], [-1.78, 4.65, 20.43], [-0.97, 1.37, 20.41], [-13.65, 4.68, 7.42], [-14.45, 1.44, 7.42], [-12.77, 0.14, 8.15], [-10.22, 3.39, 8.15], [-12.84, 2.76, 8.39], [-15.26, 6.0, 8.39], [-11.84, 4.69, 9.07], [-11.15, 1.45, 9.07], [-13.71, 6.16, 10.13], [-14.39, 2.92, 10.13], [-12.72, 1.61, 10.87], [-10.27, 4.85, 10.87], [-12.8, 4.28, 11.2], [-15.3, 1.04, 11.19], [-11.85, 6.21, 11.97], [-11.14, 2.97, 11.98], [-13.69, 1.33, 12.92], [-14.41, 4.57, 12.92], [-12.73, 3.28, 13.69], [-10.26, 0.03, 13.69], [-12.81, 5.93, 14.04], [-15.29, 2.69, 14.04], [-11.86, 1.39, 14.82], [-11.13, 4.64, 14.82], [-13.67, 3.01, 15.79], [-14.39, 6.26, 15.78], [-12.74, 4.95, 16.6], [-10.25, 1.7, 16.6], [-12.81, 1.12, 16.9], [-15.28, 4.36, 16.87], [-11.85, 3.06, 17.68], [-11.14, 6.3, 17.68], [-13.72, 4.59, 18.71], [-14.4, 1.35, 18.72], [-12.68, 6.52, 19.4], [-10.31, 3.28, 19.4], [-12.8, 2.68, 19.69], [-0.02, 5.9, 19.65], [-11.87, 4.63, 20.55], [-11.12, 1.39, 20.55], [-10.55, 4.78, 35.85], [-10.55, 2.59, 35.67], [-10.55, 2.58, 33.49], [-12.47, 3.64, 32.81], [-10.52, 4.7, 30.51], [-12.44, 3.65, 30.51], [-12.44, 3.63, 28.19], [-10.52, 2.57, 27.5], [-10.51, 2.59, 25.4], [-10.56, 4.77, 24.78], [-13.39, 3.47, 22.04], [-10.69, 4.9, 22.49], [-14.38, 4.78, 35.85], [-14.38, 2.59, 35.67], [-14.38, 2.58, 33.49], [-0.97, 3.64, 32.81], [-14.35, 4.7, 30.51], [-0.94, 3.65, 30.51], [-0.94, 3.63, 28.19], [-14.35, 2.57, 27.5], [-14.34, 2.58, 25.39], [-14.34, 4.76, 24.68], [-0.72, 3.97, 22.55], [-14.34, 5.33, 22.49], [-12.47, 1.53, 35.85], [-12.47, 5.83, 35.67], [-12.46, 5.83, 33.49], [-14.38, 0.4, 32.81], [-12.44, 1.46, 30.51], [-14.35, 0.4, 30.51], [-14.35, 0.39, 28.19], [-12.44, 5.81, 27.5], [-12.45, 5.83, 25.4], [-12.4, 1.52, 24.78], [-14.12, 0.9, 21.38], [-12.29, 1.66, 22.49], [-2.89, 4.78, 35.85], [-2.89, 2.59, 35.67], [-2.89, 2.58, 33.49], [-4.8, 3.64, 32.81], [-2.86, 4.7, 30.51], [-4.77, 3.65, 30.51], [-4.77, 3.63, 28.19], [-2.86, 2.57, 27.5], [-2.88, 2.54, 25.38], [-2.82, 4.72, 24.72], [-4.65, 4.09, 21.61], [-2.81, 5.1, 22.41], [-0.97, 1.53, 35.85], [-0.97, 5.83, 35.67], [-0.97, 5.83, 33.49], [-2.89, 0.4, 32.81], [-0.94, 1.46, 30.51], [-2.86, 0.4, 30.51], [-2.86, 0.39, 28.19], [-0.94, 5.81, 27.5], [-0.94, 5.79, 25.41], [-0.94, 1.48, 24.86], [-3.0, 0.84, 21.61], [-0.85, 1.74, 22.58], [-6.72, 4.78, 35.85], [-6.72, 2.59, 35.67], [-6.72, 2.58, 33.49], [-8.63, 3.64, 32.81], [-6.69, 4.7, 30.51], [-8.61, 3.65, 30.51], [-8.61, 3.63, 28.19], [-6.69, 2.57, 27.5], [-6.7, 2.55, 25.41], [-6.69, 4.73, 24.86], [-8.86, 4.14, 21.38], [-6.79, 4.98, 22.58], [-4.8, 1.53, 35.85], [-4.8, 5.83, 35.67], [-4.8, 5.83, 33.49], [-6.72, 0.4, 32.81], [-4.77, 1.46, 30.51], [-6.69, 0.4, 30.51], [-6.69, 0.39, 28.19], [-4.77, 5.81, 27.5], [-4.75, 5.79, 25.38], [-4.81, 1.48, 24.72], [-6.92, 0.72, 22.56], [-4.84, 1.86, 22.41], [-8.64, 1.53, 35.85], [-8.63, 5.83, 35.67], [-8.63, 5.83, 33.49], [-10.55, 0.4, 32.81], [-8.61, 1.46, 30.51], [-10.52, 0.4, 30.51], [-10.52, 0.39, 28.19], [-8.61, 5.81, 27.5], [-8.62, 5.83, 25.39], [-8.62, 1.51, 24.68], [-9.59, 0.23, 22.04], [-8.63, 2.09, 22.49]], "largest_force_eV_per_A": 0.026}, "notes_on_the_results": {"warnings": ["The comparison with measurements ranked the pairs of endings by their works of separation less the learned potential's costs of cutting their faces, and wasn't repeated with this ranking."]}, "run_times": ["structure search with the learned potential PET-MAD and D3 (216 atoms): 361 s on 16 vCPUs (AMD EPYC).", "r²SCAN+rVV10 relaxation of a slab in our DFT code, 5 runs (96 to 216 atoms): 155 to 1,317 s each on 16 vCPUs (AMD EPYC).", "r²SCAN+rVV10 single point of a slab in our DFT code, 5 runs (96 to 216 atoms): 119 to 776 s each on 16 vCPUs (AMD EPYC).", "r²SCAN+rVV10 single points of two or three slabs that differ in their far faces, for the ranking, in our DFT code (12 to 24 atoms): 170 s on 16 vCPUs (Intel Xeon)."]}